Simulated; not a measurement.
{"formula": "Pb3Bi2O8", "space_group": "C2/m", "property": "electric field gradients and quadrupole couplings", "method": {"name": "r²SCAN", "program": "dft", "known_error": "In our tests on 74 crystals, 83 quadrupole couplings of various elements lay typically 10% from the measured ones, and within 25% four times in five, though small ones can be far off."}, "notes": ["The gradients are for atoms at rest. Vzz is the tensor's principal value of largest size. A coupling is the size of eQVzz/h, for the isotope's tabulated quadrupole moment Q (Stone, IAEA, INDC(NDS)-0833, 2021, and for Bi arXiv:2503.19488). A site's number counts its element's sites in the structure's order. The gradients are calculated with harder PAW data than usual, which can change the gradients at elements other than Bi by about a tenth.", "Spin–orbit coupling is left out, which can move the gradients at and beside Pb and Bi. In our tests it moved some heavy elements' by next to nothing, and Bi's in Bi₂Se₃ by over half.", "The remaining notes are on the crystal's structure and ground state.", "The gap in r²SCAN is typically 20 to 30% too narrow, by our tests."], "caution": "Some of these results are doubtful; see the notes after them.", "structure": {"cell": {"a": 12.191, "b": 6.483, "c": 6.132, "beta": 113.36}, "sites": [["Pb", "2a", 0, 0, 0], ["Pb", "4h", 0, 0.2604, 0.5], ["Bi", "4i", 0.27, 0, 0.848], ["O", "4i", 0.1073, 0, 0.4503], ["O", "4i", 0.4117, 0, 0.6095], ["O", "8j", 0.1344, 0.2291, 0.8686]], "relaxed_in": "r²SCAN", "starting_structure": "a calculated one from the Alexandria database"}, "values": {"sites": {"Pb1": {"Vzz_1e21_V_per_m2": -20.1, "asymmetry": 0.47}, "Pb2": {"Vzz_1e21_V_per_m2": -13.3, "asymmetry": 0.26}, "Bi": {"Vzz_1e21_V_per_m2": -25.5, "asymmetry": 0.74, "Vzz_axis": "along a", "isotope": "209Bi", "quadrupole_coupling_size_MHz": 261, "highest_NQR_line_MHz": 41.5}, "O1": {"Vzz_1e21_V_per_m2": -3.7, "asymmetry": 0.99, "isotope": "17O", "quadrupole_coupling_size_MHz": 2.29, "highest_NQR_line_MHz": 0.607}, "O2": {"Vzz_1e21_V_per_m2": -10.9, "asymmetry": 0.27, "isotope": "17O", "quadrupole_coupling_size_MHz": 6.77, "highest_NQR_line_MHz": 2.0}, "O3": {"Vzz_1e21_V_per_m2": -4.34, "asymmetry": 0.72, "isotope": "17O", "quadrupole_coupling_size_MHz": 2.68, "highest_NQR_line_MHz": 0.744}}}, "ground_state": {"method": "r²SCAN", "program": "dft", "energy_above_hull_meV_per_atom": 100, "magnetic_order": "none"}, "notes_on_the_results": {"notes": ["By Löwdin's projections, Bi's p orbital along the axis of Vzz holds 0.57 electrons, and the two across it 0.51 each on average. These counts move charge from anions to cations, so they compare only between sites with like neighbours, and to about 0.03 electron. In our tests an imbalance of under 0.2 electron followed the gradient poorly.", "Where the asymmetry is near 1, Vzz's sign and axis say little."]}, "run_times": {"this_property": ["r²SCAN single point with electric field gradients (13 atoms, 180 k-points, 800 eV cutoff): 78 s on 4 vCPUs (Intel Xeon).", "r²SCAN single point (13 atoms, 180 k-points): 43 s on 4 vCPUs (Intel Xeon).", "Together these used 8.1 vCPU-minutes."]}}